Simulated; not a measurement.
{"formula": "TiRhCuZn", "space_group": "I-4m2", "property": "Bader charges", "method": {"name": "r²SCAN, with Bader's analysis of the density", "program": "our DFT code", "known_error": "In our tests on over 100 crystals, our DFT code's and VASP's mean charges of an element differed by 0.01 e in the median, and by about 0.3 e at most, in perchlorates, where our DFT code's match a calculation with all the electrons."}, "notes": ["A Bader charge is not an oxidation state: in a salt it's usually smaller, and in an alloy it also counts how the atoms share the space.", "Our own script averages the atoms' charges, and gives any maximum of the density on a bond between two like atoms of a non-metal or metalloid to those atoms.", "Electrons between the atoms, as in an electride, count as an atom's unless the density has a maximum there."], "values": {"mean_charges_e": {"Ti": 1.42, "Rh": -1.09, "Cu": -0.34, "Zn": 0.01}, "mean_basin_volumes_Å3": {"Ti": 9.7, "Rh": 18.6, "Cu": 13.2, "Zn": 12.6}}, "structure": {"cell": {"a": 3.842, "c": 7.32}, "sites": [["Ti", "2a", 0, 0, 0], ["Rh", "2c", 0, 0.5, 0.25], ["Cu", "2d", 0, 0.5, 0.75], ["Zn", "2b", 0, 0, 0.5]], "relaxed_in": "r²SCAN", "starting_structure": "a calculated one from the Alexandria database"}, "ground_state": {"method": "r²SCAN", "program": "our DFT code", "energy_above_hull_meV_per_atom": 68, "magnetic_order": "none"}, "run_times": {"this_property": ["Our DFT code, r²SCAN single point with Bader charges (4 atoms, 3,888 k-points): 31 s on 4 vCPUs (AMD EPYC)."]}}